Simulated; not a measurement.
{"formula": "PrPtSn", "space_group": "P-62m", "property": "Bader charges", "method": {"name": "r²SCAN, with Bader's analysis of the density", "program": "our DFT code", "known_error": "In our tests on ten compounds of lanthanides with 4f in the core, our DFT code's charge on the lanthanide was 0.03 to 0.08 e higher than VASP's, and no other element's differed by more."}, "notes": ["Sites are numbered by element in the order of the structure's list, and are given only where an element's atoms differ by 0.05 e or more.", "A Bader charge is not an oxidation state: in a salt it's usually smaller, and in an alloy it also counts how the atoms share the space.", "Our own script averages the atoms' charges, and gives any maximum of the density on a bond between two like atoms of a non-metal or metalloid to those atoms.", "Electrons between the atoms, as in an electride, count as an atom's unless the density has a maximum there.", "The values leave out spin–orbit coupling.", "The remaining notes are on the crystal's structure and ground state.", "Pr is calculated as trivalent, with its 4f electrons held in the core, so their moment and levels are left out. Its PAW file is pslibrary's, regenerated with an added f projector that was set by agreement with VASP.", "The ground state's values with spin–orbit coupling are our DFT code's without it, plus the changes that VASP finds in r²SCAN, since our DFT code can't add it with our PAW files that hold 4f electrons in the core."], "structure": {"cell": {"a": 7.642, "c": 4.158}, "sites": [["Pr", "3f", 0.4108, 0, 0], ["Pt", "1a", 0, 0, 0], ["Pt", "2d", "1/3", "2/3", 0.5], ["Sn", "3g", 0.7488, 0, 0.5]], "relaxed_in": "r²SCAN", "starting_structure": "a calculated one from the Materials Project"}, "values": {"mean_charges_e": {"Pr": 1.57, "Pt": -1.58, "Sn": 0.02}, "charges_of_unlike_sites_e": {"Pt1": -1.47, "Pt2": -1.64}, "mean_basin_volumes_Å3": {"Pr": 20.1, "Pt": 26.7, "Sn": 23.3}}, "ground_state": {"method": "r²SCAN", "program": "our DFT code", "energy_above_hull_meV_per_atom": 0, "magnetic_order_without_4f_moments": "none"}, "run_times": {"this_property": ["Our DFT code, r²SCAN single point with Bader charges (9 atoms, 588 k-points): 38 s on 4 vCPUs (AMD EPYC)."]}}